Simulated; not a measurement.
{"formula": "FeIr4Zn2Sn", "space_group": "P4/mmm", "property": "magnetic ground state among collinear orders", "method": {"name": "r²SCAN", "program": "dft", "known_error": "On metals of V to Ni other than oxides and halides in our tests, it told rightly whether a magnet has a net moment or is an antiferromagnet in 82 of 96, made strong magnets' net moments 14% too large on average, and gave moments to 13 of 22 that have no magnetic order. Its competing phases and elements may have used any of our builds. Put on one zero, their energies agreed within 0.13 meV per atom in nine of ten, but about one magnetic run in fifty ended in another state."}, "notes": ["The moments are spins alone, and a site's is that within a sphere whose radius is about 0.4 of its atom's shortest bond.", "The values with spin–orbit coupling rest on a further run, with no atom moved and the spins started along c. All the others leave it out.", "The polarisation is averaged over about 0.1 eV.", "Moments that are too large can reverse the polarisation's sign, as they do in iron.", "r²SCAN puts the magnetic metals Cr, Fe and Co too low in energy beside many of their compounds, so one that has been made can seem unstable, most of all where that element is among its competing phases.", "In our tests r²SCAN made most magnetic metals' net moments too large, a few by over half. A weak moment can be several times too large, and even a large one may not be real."], "caution": "Some of these results are doubtful; see the notes after them.", "values": {"magnetic_order": "ferromagnetic", "kind_of_order_is_decided_in_this_method": true, "net_moment_μB_per_formula_unit": 4.42, "magnetisation_T": 0.45, "site_moments_μB": {"Fe": 3.45, "Ir": 0.27}, "spin_polarisation_at_fermi_level_percent": 27, "with_spin_orbit": {"sizes_of_spin_moments_μB": {"Fe": 3.45, "Ir": 0.27}, "net_spin_moment_μB_per_formula_unit": 4.45}, "without_it_on_the_same_k_points": {"sizes_of_spin_moments_μB": {"Fe": 3.47, "Ir": 0.28}, "net_spin_moment_μB_per_formula_unit": 4.49}, "list_of_orders": [{"order": "parallel spins", "energy_meV_per_magnetic_atom": 0}, {"order": "spins opposed in none of the Fe–Fe pairs at 4.33 Å and 1/6 at 6.12 Å", "energy_meV_per_magnetic_atom": 20}, {"order": "spins opposed in none of the Fe–Fe pairs at 4.33 Å and 1/3 at 6.12 Å", "energy_meV_per_magnetic_atom": 43}, {"order": "spins opposed in all of the Fe–Fe pairs at 4.33 Å and none at 6.12 Å", "energy_meV_per_magnetic_atom": 73}]}, "structure": {"cell": {"a": 4.328, "c": 6.124}, "sites": [["Fe", "1a", 0, 0, 0], ["Ir", "4i", 0, 0.5, 0.2411], ["Zn", "1b", 0, 0, 0.5], ["Zn", "1c", 0.5, 0.5, 0], ["Sn", "1d", 0.5, 0.5, 0.5]], "relaxed_in": "r²SCAN", "starting_structure": "a calculated one from the Open Quantum Materials Database"}, "ground_state": {"method": "r²SCAN", "program": "dft", "energy_above_hull_meV_per_atom": 30}, "notes_on_the_results": {"notes": ["By their coarse meshes of k-points, the list's energies can be several meV off.", "This is the lowest state found from eight collinear starts. The list's distances and energies, per Fe, are from rougher runs with fewer k-points, on the structure relaxed from parallel spins. With the two compared states relaxed and with the full k-points, the best other state of short period (spins opposed in none of the pairs at 4.33 Å and 1/3 at 6.12 Å) lies 46 meV per Fe higher. An order that turns over less often, as with two layers up and two down, or unevenly, as with one spin in four, lies closer to parallel spins, at +19.3 meV per Fe with the full k-points, but isn't counted as the best other state. The list leaves out further states, from +99 up."]}}